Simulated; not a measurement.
{"formula": "PuO(AsO4)", "space_group": "C2/c", "property": "magnetic ground state among collinear orders", "method": {"name": "r²SCAN", "program": "dft", "known_error": "On compounds of Ce, Yb and the actinides in our tests, it told rightly whether a magnet has a net moment or is an antiferromagnet in 29 of 41, and gave moments to 30 of 43 that have no magnetic order."}, "notes": ["The moments are spins alone, and a site's is that within a sphere whose radius is about 0.4 of its atom's shortest bond.", "The values with spin–orbit coupling rest on a further run, with no atom moved and the spins started along c. All the others leave it out. A small change in an actinide's spin doesn't show that the coupling matters little.", "A partly filled 5f shell has several states in r²SCAN, and a calculation can end in one that is up to 0.1 eV per atom above the lowest, with another gap and another ranking of the magnetic orders.", "The moments on plutonium are the spins alone, without the orbital moment, which opposes the spin and is usually as large or larger. The real moments on plutonium, and their order, may be quite different, or they may vanish.", "r²SCAN puts the filled 5f levels of plutonium too high and the empty ones too low, so the real gap may be much wider than r²SCAN's, as it was by 1.5 to 2 eV in our tests of three dioxides."], "caution": "Some of these results are doubtful; see the notes after them.", "values": {"magnetic_order": "antiferromagnetic", "kind_of_order_is_decided_in_this_method": true, "net_moment_μB_per_formula_unit": 0.0, "site_moments_μB": {"Pu": [2.7, -2.7]}, "with_spin_orbit": {"sizes_of_spin_moments_μB": {"Pu": 2.51}}, "without_it_on_the_same_k_points": {"sizes_of_spin_moments_μB": {"Pu": 2.7}}, "list_of_orders": [{"order": "the ground state's order (spins opposed in all of the Pu–Pu pairs at 3.98 Å, all at 5.60 Å and none at 5.64 Å)", "energy_meV_per_magnetic_atom": -13.8}, {"order": "spins opposed in all of the Pu–Pu pairs at 3.98 Å, none at 5.60 Å and all at 5.64 Å", "energy_meV_per_magnetic_atom": -13.4}, {"order": "spins opposed in half of the Pu–Pu pairs at 3.98 Å, half at 5.60 Å and none at 5.64 Å", "energy_meV_per_magnetic_atom": -5.4}, {"order": "parallel spins", "energy_meV_per_magnetic_atom": 0}]}, "structure": {"cell": {"a": 8.17, "b": 7.784, "c": 7.961, "beta": 120.14}, "sites": [["Pu", "4a", 0, 0, 0], ["As", "4e", 0, 0.3907, 0.25], ["O", "4e", 0, 0.941, 0.25], ["O", "8f", -0.0151, 0.2674, 0.0672], ["O", "8f", 0.192, 0.5171, 0.3375]], "relaxed_in": "r²SCAN", "starting_structure": "a calculated one from the Alexandria database"}, "ground_state": {"method": "r²SCAN", "program": "dft", "energy_above_hull_meV_per_atom": 35}, "notes_on_the_results": {"notes": ["By their coarse meshes of k-points, the list's energies can be several meV off.", "Spins are opposed in all of the Pu–Pu pairs at 3.98 Å and in all at 5.60 Å. The spins form alternating (001) layers, 3.4 Å apart. The pairs that O bridges at over 140° are Pu–O–Pu at 3.98 Å (154°), all opposed.", "This is the lowest state found from 15 collinear starts. The list's distances and energies, per Pu, are from rougher runs with fewer k-points, on one structure close to the final one. With the two compared states relaxed and with the full k-points, this state lies 13.7 meV per Pu below parallel spins. The list leaves out further states, from +0.3 up."]}}